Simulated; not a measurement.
{"formula": "Bi2CuAlS5", "space_group": "Cmc2_1", "property": "refractive index and optical absorption", "method": {"name": "r²SCAN with spin–orbit coupling, by independent particles, with the shift that would give HSE06's gap without the coupling, and without excitons, local fields or phonons", "program": "dft", "known_error": "In our tests it missed 15 measured gaps of compounds of Tl, Pb or Bi by 0.4 eV on average, mostly too low, and eight refractive indices were 4% too high."}, "notes": ["Each transition is smeared by 0.1 eV, which limits how well an onset is placed.", "The remaining notes are on the crystal's structure and ground state.", "The ground state's two gaps alone don't show whether spin–orbit coupling has inverted the bands.", "r²SCAN puts Cu's and Ag's filled d levels too high, so such a compound's gap is typically 0.6 to 1.1 eV too narrow, and can close.", "With spin–orbit coupling a gap in r²SCAN is usually too narrow, unless the bands are inverted, so it needn't be nearer the real one than the gap without."], "caution": "Some of these results are doubtful; see the notes after them.", "values": {"refractive_index_at_long_wavelengths": 3.14, "electronic_permittivity": 9.86, "refractive_index_at_589_nm": 3.77, "refractive_index_at_589_nm_by_polarisation": {"along a": 3.72, "along b": 3.67, "along c": 3.91}, "birefringence_at_long_wavelengths": 0.212, "birefringence_at_589_nm": 0.242, "abbe_number": null, "onset_of_direct_absorption_at_1_per_μm_eV": 1.38, "onset_above_band_gap_eV": 0.18, "onset_of_direct_absorption_at_10_per_μm_eV": 2.19, "direct_absorption_at_589_nm_per_μm": 6.9, "efficiency_of_an_ideal_solar_cell_0.5_μm_thick_by_direct_absorption_percent": 26.7}, "structure": {"cell": {"a": 3.793, "b": 17.783, "c": 11.771}, "sites": [["Bi", "4a", 0, 0.0989, 0], ["Bi", "4a", 0, 0.1507, 0.4251], ["Cu", "4a", 0, 0.4573, 0.1949], ["Al", "4a", 0, 0.2073, 0.7383], ["S", "4a", 0, 0.0747, 0.7778], ["S", "4a", 0, 0.2906, 0.1085], ["S", "4a", 0, 0.2928, 0.3853], ["S", "4a", 0, 0.344, 0.7633], ["S", "4a", 0, 0.4955, 0.0178]], "relaxed_in": "r²SCAN", "starting_structure": "a calculated one from the Alexandria database"}, "ground_state": {"method": "r²SCAN", "program": "dft", "energy_above_hull_meV_per_atom": 100, "magnetic_order": "none"}, "notes_on_the_results": {"notes": ["Every transition is moved up by 0.69 eV, which without the coupling would make the least direct gap 1.71 eV, as in HSE06. The coupling narrows r²SCAN's least direct gap by 0.43 eV, to 0.59 eV, which the shift makes 1.28 eV. It narrows r²SCAN's band gap by 0.46 eV, and the same change turns the 1.65 eV in HSE06 into 1.20 eV.", "Some polarisation reaches 1 per μm at 1.28 eV, and at 1.68 eV all of them do, a spread of 0.40 eV. By axis, it is first reached at 1.28 eV along a, 1.68 eV along b and 1.62 eV along c.", "Up to 8 eV, the mean ε₂, smoothed by 0.1 eV, has a peak of 11 at 4.4 eV.", "Light of 589 nm lies above the direct gap, so the index there is the real part of a complex one, which we haven't tested and which can change fast with the wavelength. The mean index rises by 0.2440 from 656 to 486 nm, for an Abbe number of 11.4, which doesn't count, since the crystal absorbs at or near those wavelengths.", "Sunlight (AM1.5G) offers 40.1 mA/cm² above the band gap of 1.20 eV, of which a film 500 nm thick on a mirror, with no reflection at its front, absorbs 32.3 by direct transitions. With only the radiative loss of a perfect absorber with that gap, a film's efficiency would be 26.7%. That is as uncertain as the absorption near the edge.", "Without the coupling, by the same functional and shift, absorption would reach 1 per μm at 1.91 eV, which is 0.26 eV above its band gap of 1.65 eV; the spread between polarisations would be 0.50 eV; at 589 nm the absorption would be 1.3 per μm and the index 3.44; a film's efficiency would be 22.0%.", "The shift exceeds the unshifted direct gap with the coupling, so the strength of the absorption near the edge is uncertain. The coupling could be strong enough here to have inverted the bands, which this crystal's symmetry wouldn't show. If it has, this isn't an ordinary insulator's spectrum."]}, "run_times": {"this_property": ["r²SCAN single point, 2 runs (18 atoms): 21 s (24 k-points) and 38 s (120 k-points) on 4 vCPUs (AMD EPYC).", "HSE06 single point with band energies (18 atoms, 81 k-points, bands at 8 k-points): 39 s on 32 vCPUs (AMD EPYC).", "r²SCAN+SOC single point with band energies (18 atoms, 81 k-points, with a search for the band edges over many further k-points): 38 s on 16 vCPUs (AMD EPYC).", "r²SCAN+SOC ground state and band symmetries (18 atoms, 256 k-points): 4.4 min on 16 vCPUs (AMD EPYC).", "r²SCAN+SOC single point with independent-particle optics (18 atoms, 144 k-points, 1,152-point k-mesh for the optics, 314 bands): 14 min on 16 vCPUs (AMD EPYC).", "r²SCAN single point with independent-particle optics (18 atoms, 144 k-points, 1,152-point k-mesh for the optics, 157 bands): 99 s on 16 vCPUs (AMD EPYC).", "r²SCAN single point with independent-particle optics (18 atoms, 80 k-points, 157 bands, k·p interpolation between the k-points): 2.4 min on 4 vCPUs (AMD EPYC).", "Together these used 6.1 vCPU-hours."]}}